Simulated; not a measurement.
{"formula": "NiAl", "space_group": "Pm-3m", "property": "relaxed structure and formation energy", "method": {"name": "r²SCAN", "program": "dft", "known_error": "On alloys and other crystals with few anions or none in our tests, it missed measured formation enthalpies by 0.05 eV per atom and volumes by 1.5% on average."}, "notes": ["A learned potential took the relaxation's first steps, and DFT finished it. No distortion of lower symmetry was looked for, except any that an order of spins or orbitals brings, so the crystal may be unstable against one.", "The hull is built from a list of measured and predicted phases of these elements, in the same method. Most of those were relaxed by a learned potential and then loosely by DFT, which in a few left the potential's cell as it was.", "In our tests the cohesive energies of 22 transition metals missed by 0.4 eV per atom on average, and a compound carries its elements' errors in proportion.", "The states at the Fermi level are averaged over about 0.1 eV.", "The formation energy is relative to ferromagnetic fcc Ni and fcc Al."], "structure": {"cell": {"a": 2.863}, "sites": [["Ni", "1a", 0, 0, 0], ["Al", "1b", 0.5, 0.5, 0.5]], "relaxed_in": "r²SCAN", "before_relaxation": {"source": "a measured one from the Crystallography Open Database", "space_group": "Pm-3m", "cell": {"a": 2.881}, "sites": [["Ni", "1a", 0, 0, 0], ["Al", "1b", 0.5, 0.5, 0.5]]}}, "values": {"formation_energy_eV_per_atom": -0.676, "energy_above_hull_meV_per_atom": 0, "cohesive_energy_eV_per_atom": 4.8, "band_gap_eV": 0.0, "states_at_fermi_level_per_eV_per_atom": 0.39, "unenhanced_sommerfeld_coefficient_mJ_per_K2_per_mol_of_atoms": 0.93, "density_g_per_cm3": 6.06, "volume_Å3_per_atom": 11.74, "magnetic_order": "none", "dimensions_of_bonding": 3, "is_polar": false, "nearest_neighbours_Å": {"Ni–Al": 2.48}, "neighbours": {"Ni": "8 Al at 2.48 Å and 6 Ni at 2.86 Å", "Al": "8 Ni at 2.48 Å and 6 Al at 2.86 Å"}, "lowest_mixture_of_other_formulas": [{"formula": "Ni3Al4", "space_group": "Ia-3d", "share_of_atoms": 0.636, "formation_energy_eV_per_atom": -0.654, "structure_is_from": "the Materials Project"}, {"formula": "Ni5Al3", "space_group": "Cmmm", "share_of_atoms": 0.364, "formation_energy_eV_per_atom": -0.559, "structure_is_from": "the Materials Project"}], "energy_above_that_mixture_meV_per_atom": -57}, "measured": ["Measured at an unlisted temperature: a = 2.881 Å (Wyckoff, Crystal Structures, volume 1, 1963; COD 9008802). The relaxed volume is 1.9% smaller.", "The measured enthalpy of formation is −0.623 ± 0.041 eV per atom, by oxide melt solution calorimetry, taken here to be of the form with space group Pm-3m (Hayun et al., Intermetallics, 2020).", "Another published value of the enthalpy of formation is −0.687 ± 0.018 eV per atom, at room temperature, by solution calorimetry, taken here to be of the form with space group Pm-3m (from the paper “Enthalpy of formation of intermetallic phases from Al–Ni and Al–Ni–Ti systems”).", "The measured bulk modulus is 158 GPa (quoted by Xing et al., Journal of Materials Science & Technology, 2018).", "The measured isotropic shear modulus is 71.5 GPa, at room temperature, on a polycrystal (quoted by Noebe et al., NASA Technical Paper 3398, 1994).", "The measured isotropic Young's modulus is 188 GPa, at room temperature, on a polycrystal (quoted by Noebe et al., NASA Technical Paper 3398, 1994).", "The measured isotropic Poisson's ratio is 0.313, at room temperature, on a polycrystal (quoted by Noebe et al., NASA Technical Paper 3398, 1994).", "The measured hardness is 2.14 GPa, a Knoop hardness on (100), in the load-independent limit, from indentations under 25–500 g, on a single crystal (Weaver et al., Materials Science and Engineering A, 2003).", "The measured melting point is 1955 K, by differential thermal analysis (quoted by Noebe et al., NASA Technical Paper 3398, 1994).", "The measured heat capacity is 22.95 J/(K·mol of atoms), at 300 K (quoted by Nath et al., arXiv:1603.06924, 2016).", "The measured resistivity is 9.8 μΩ cm, near room temperature (quoted by Smith, thesis, 1995).", "The measured work function is 4.81 eV, of the clean (110) face, by photoemission, on a single crystal (Hanbicki et al., arXiv:cond-mat/0205623, 2002).", "The measured elastic constants are C₁₁ = 199 GPa, C₁₂ = 137 GPa and C₄₄ = 116 GPa (quoted by Xing et al., Journal of Materials Science & Technology, 2018).", "A measured enthalpy of formation is usually for about 298 K, and from the elements in their standard states. It includes zero-point motion and the heat that the compound and its elements take up from 0 K, which a calculated formation energy leaves out.", "Measured: band gap 0 eV (CsCl structure, metallic, no gap).", "Measured: density 5.86 g/cm³.", "Measured: density 5.9 g/cm³ (B2, approximate).", "Measured: density 5.9 g/cm³ (B2).", "Measured: formation enthalpy -118 kJ/mol.", "Measured: formation enthalpy -28.3 kcal/mol (CsCl type, 298 K).", "Measured: formation enthalpy -117 kJ/mol.", "Measured: volume 11.96 Å³/atom (diffraction)."], "notes_on_the_results": {"notes": ["Learned potentials relaxed some other structures of this formula and put them higher, and DFT didn't calculate them, so one may still be lower. The nearest are in space groups P2_13, R-3 and P6/mmm, and are estimated to lie about 40, 50 and 190 meV per atom higher.", "The relaxed crystal is itself among the listed phases, one from the Materials Project, and the Materials Project or the COD lists a sample in its space group.", "No lower state came from starting with parallel spins."]}, "run_times": {"relaxation_and_ground_state": ["r²SCAN single point, 4 runs (2 atoms): from 4 s (2,916 k-points, light settings) to 15 s (2,916 k-points, spin-polarised, light settings) on 4 vCPUs (Intel Xeon), summing to 37 s.", "r²SCAN relaxation, 2 runs (2 atoms, 4 steps): 21 s (3,456 k-points) and 37 s (9,826 k-points) on 4 vCPUs (Intel Xeon).", "r²SCAN single point with band energies (2 atoms, 2,048 k-points, bands at 288 k-points): 7 s on 4 vCPUs (Intel Xeon).", "Together these used 6.8 vCPU-minutes."]}}